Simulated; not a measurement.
{"material": "amorphous In₂₀Te₈₀", "family": "selector and phase-change alloys", "design": {"base": "Te", "second": "In", "second_percent": 20, "third": null, "third_percent": 0, "fourth": null, "fourth_percent": 0}, "nominal_atomic_percent": {"In": 20.0, "Te": 80.0}, "method": "One cell of this glass. A learned potential (a NEP) made a melt of about 100 atoms at 1400 K. The DFT code then cooled it on r²SCAN+rVV10's own forces, from 1200 to 300 K at 14 K/ps under 0.3 GPa, at Γ, with large-core PAW datasets, a cutoff of 300 eV, a smearing of 0.15 eV, steps of 12 fs and a loose convergence of the electrons. It then relaxed the atoms and the volume at 0 K, with its usual datasets. One cell's values scatter about the glass's. The load was chosen to bring six trial glasses near their measured densities when a learned potential cooled them. So fast a quench leaves more disorder than a real glass has, and the composition may really crystallise or unmix. The DFT code calculated the cells in r²SCAN+rVV10 at Γ, without spin. A cell counts as relaxed if no force is over 0.15 eV/Å. A learned potential proposes how the ions follow a strain or a field, and directions in which it slides are pinned. That can leave one cell's modulus a fifth too high. The moduli are Voigt's averages, an upper bound. Neighbours are counted within 0.4 Å of the sum of their covalent radii but not across four-membered rings, and their means are over the atoms. The mean bond length averages each kind of bond's median. The formation energy is from the elements' crystals, in the same build and at the same cutoff but on their own k-meshes, with no correction. The electrons' responses are plain r²SCAN's. ε∞ and the Born charges are by perturbation theory, on a shifted 2×2×2 mesh. The spectrum is the DFT code's, of independent electrons on a 2×2×2 mesh, with the empty bands raised by HSE06's shift. Tauc's line is fitted where α is 100,000 to 400,000 per cm. The index is at 1550 nm, from that spectrum alone. The index leaves out the defects' absorption, below the Tauc gap or under 0.25 eV in r²SCAN. From that cut up to the foot of the range of Tauc's fit, or to 0.2 eV above the cut if that is higher, ε₂ is capped by a curve of Tauc's form, (1 − cut/E)², which is scaled to meet the spectrum there, so that ε₂ falls to zero with no step. That shape is a choice. The cut, and the share of ε₂ that the cap keeps, are the whole glass's. A nearly gapless cell's index can be a fifth from the others'. In plain r²SCAN this cell's gap is 0.40 eV at Γ, but 0.29 eV on the spectrum's mesh, so a gap at Γ overstates its band gap.", "check_against_measurements": "None of these values has been checked against measurements.", "atoms_in_the_cell": {"In": 20, "Te": 80}, "density_g_per_cm3": 5.766, "youngs_modulus_gpa": null, "mean_coordination": 2.74, "mean_bond_length_angstrom": 2.846, "formation_energy_ev_per_atom": -0.108, "static_dielectric_constant": 34.562, "refractive_index": 4.15, "tauc_gap_ev": 0.804, "bulk_modulus_gpa": null, "shear_modulus_gpa": null, "electronic_dielectric_constant": 16.746, "hse06_gap_between_levels_at_gamma_ev": 0.588, "failures": [], "structure_relaxed_by_dft": {"cubic_cell_side_angstrom": 15.327, "positions_angstrom": {"In": [[5.874, 1.833, 3.564], [4.77, 15.13, 0.613], [13.465, 13.468, 0.75], [10.534, 3.057, 7.555], [3.884, 10.03, 14.91], [11.237, 10.39, 1.791], [5.493, 13.662, 4.986], [12.608, 12.984, 9.267], [3.764, 9.439, 3.844], [8.365, 5.055, 15.157], [2.251, 6.431, 1.606], [8.988, 3.348, 11.444], [5.063, 12.901, 12.244], [7.673, 11.391, 14.983], [12.088, 6.185, 13.828], [13.144, 2.18, 4.738], [2.333, 14.47, 3.629], [7.634, 8.159, 2.153], [4.354, 2.917, 11.477], [14.402, 5.464, 6.119]], "Te": [[11.356, 4.355, 10.036], [0.49, 7.366, 13.88], [4.837, 13.612, 9.496], [12.462, 6.602, 1.238], [10.43, 11.527, 12.451], [15.213, 7.654, 4.521], [6.322, 15.026, 13.553], [14.546, 10.981, 9.717], [11.217, 13.981, 11.545], [11.759, 4.623, 5.466], [3.58, 4.09, 7.892], [2.684, 1.64, 13.383], [7.652, 8.546, 6.166], [2.053, 9.275, 1.553], [1.114, 4.616, 13.441], [3.186, 12.013, 5.161], [9.33, 9.167, 0.145], [11.196, 9.168, 4.338], [2.257, 13.928, 0.921], [3.172, 10.469, 10.766], [9.331, 0.433, 4.6], [12.409, 1.961, 2.063], [5.458, 11.552, 1.272], [10.658, 11.337, 7.887], [10.845, 13.208, 1.725], [6.905, 11.883, 8.733], [7.7, 13.976, 6.854], [13.848, 9.717, 0.995], [8.719, 0.874, 10.042], [14.715, 0.581, 1.281], [14.271, 12.098, 13.84], [9.146, 6.948, 4.205], [5.765, 7.642, 9.764], [9.518, 12.419, 5.437], [1.781, 15.155, 11.451], [4.46, 2.562, 1.274], [12.365, 7.954, 7.782], [4.375, 9.408, 7.997], [13.054, 3.376, 13.88], [6.071, 6.075, 1.113], [7.821, 2.592, 8.061], [2.011, 7.746, 7.994], [8.371, 2.248, 0.106], [8.328, 3.03, 4.291], [2.128, 7.578, 10.768], [13.077, 11.327, 5.133], [3.713, 5.67, 14.59], [9.838, 6.701, 8.244], [5.803, 5.683, 7.134], [6.506, 4.566, 12.028], [14.297, 6.221, 8.798], [5.607, 5.117, 4.412], [8.41, 8.505, 9.94], [13.593, 7.982, 12.352], [14.937, 14.752, 4.28], [6.825, 10.591, 12.394], [15.001, 9.611, 6.551], [14.445, 14.414, 12.274], [13.915, 0.11, 8.542], [11.388, 9.778, 10.499], [11.543, 0.51, 6.531], [8.861, 13.893, 14.883], [4.409, 1.646, 8.971], [2.06, 4.61, 10.634], [9.473, 6.259, 12.938], [13.17, 2.505, 11.264], [14.729, 11.717, 2.78], [10.367, 1.92, 13.627], [3.924, 0.743, 5.411], [6.791, 14.533, 2.639], [1.956, 2.967, 3.313], [0.356, 2.952, 5.808], [10.298, 5.047, 2.015], [5.265, 8.338, 13.259], [2.598, 11.924, 13.248], [0.574, 14.324, 7.003], [0.157, 4.609, 1.935], [1.66, 12.271, 9.187], [3.194, 6.579, 4.393], [6.565, 10.025, 4.021]]}}, "notes_on_the_results": {"why_null": "Values of youngs_modulus_gpa, bulk_modulus_gpa and shear_modulus_gpa that aren't known to be sound are left out."}, "run_times": ["melt and quench on a learned NEP in LAMMPS, and an anneal on PET-MAD-S 1.6, of which only 4 hot melts are used here, 6 runs (100 atoms): 629 to 707 s each on 4 vCPUs (Intel Xeon).", "r²SCAN+rVV10 dynamics in the DFT code, for one of a quench's four stages, 16 runs (100 atoms): 2,470 to 7,446 s each on 16 vCPUs (AMD EPYC, Intel Xeon).", "r²SCAN+rVV10 relaxation, 4 runs (100 atoms): 133 to 1,033 s each on 8 vCPUs (AMD EPYC, Intel Xeon).", "r²SCAN+rVV10 elastic constants in the DFT code, with the ions' moves proposed by the learned potential PET-MAD-S 1.6, 4 runs (100 atoms): 165 to 689 s each on 16 vCPUs (AMD EPYC, Intel Xeon).", "r²SCAN optical spectrum and HSE06 levels in the DFT code, 4 runs (100 atoms): 149 to 306 s each on 16 vCPUs (AMD EPYC, Intel Xeon).", "r²SCAN response to a field in the DFT code, 3 runs (100 atoms): 375 to 3,670 s each on 16 vCPUs (AMD EPYC, Intel Xeon).", "r²SCAN+rVV10 force constants in the DFT code, along moves proposed by the learned potential PET-MAD-S 1.6, 3 runs (100 atoms): 122 to 204 s each on 16 vCPUs (AMD EPYC, Intel Xeon)."]}